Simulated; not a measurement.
{"formula": "CaZnO2", "space_group": "Pna2_1", "property": "spin–orbit splittings at the band edges", "method": {"name": "r²SCAN with spin–orbit coupling", "program": "dft", "known_error": "In our tests on 11 semiconductors with no atom heavier than tellurium, r²SCAN's split-off energies were typically 5% under the measured ones (in Carrier and Wei, arXiv:cond-mat/0403409), while its gaps are usually too narrow, and its spin splittings have had only one test against measurement (Sakano et al., arXiv:1205.3005)."}, "notes": ["The bands, and so the gap, were made self-consistent with spin–orbit coupling, with no atom moved.", "The remaining notes are on the crystal's structure and ground state.", "The gap in r²SCAN is typically 20 to 30% too narrow, by our tests."], "caution": "The crystal's structure or ground state is in some doubt; see the notes after the results.", "values": {"r²SCAN_gap_without_the_coupling_eV": 2.72, "r²SCAN_gap_with_the_coupling_eV": 2.72, "valence_top_at": "Γ", "conduction_bottom_at": "Γ", "valence_spin_splitting_meV": 0, "valence_spin_splitting_coefficient_α_eV_Å": "under 0.05", "conduction_spin_splitting_meV": 0, "conduction_spin_splitting_coefficient_α_eV_Å": "under 0.05"}, "structure": {"cell": {"a": 6.136, "b": 7.158, "c": 5.151}, "sites": [["Ca", "4a", 0.1047, 0.1218, 0], ["Zn", "4a", 0.0729, 0.6293, 0.019], ["O", "4a", 0.047, 0.6073, 0.4016], ["O", "4a", 0.1031, 0.1405, 0.4508]], "relaxed_in": "r²SCAN", "starting_structure": "a calculated one from the Alexandria database"}, "ground_state": {"method": "r²SCAN", "program": "dft", "energy_above_hull_meV_per_atom": 91, "magnetic_order": "none"}, "notes_on_the_results": {"notes": ["Without the coupling, neither edge is a threefold level that lies clear of the other bands, so no split-off energy is given.", "Spins at the valence edge: the band's two branches lie within 1 meV of each other. Near Γ they have no splitting that is linear in k, or one with a coefficient under 0.05 eV Å.", "Spins at the conduction edge: the band's two branches lie within 1 meV of each other. Near Γ they have no splitting that is linear in k, or one with a coefficient under 0.05 eV Å.", "The remaining notes are on the crystal's structure and ground state.", "Another structure of this formula, one built by analogy with a form of SrZnO₂, in space group Pnma, lies 57 meV per atom below the crystal."]}, "run_times": {"this_property": ["r²SCAN+SOC single point with band energies (16 atoms, 48 k-points, with a search for the band edges over many further k-points): 35 s on 16 vCPUs (AMD EPYC)."]}}